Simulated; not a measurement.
{"formula": "Ag3TeSe3Cl", "space_group": "R3m", "property": "refractive index and optical absorption", "method": {"name": "r²SCAN+rVV10 by independent particles, moved to HSE06's gap, without excitons, local fields, phonons or spin–orbit coupling", "program": "dft", "known_error": "In our tests on 54 crystals with direct gaps over 1.2 eV, it missed the refractive index measured below the gap by 3% on average, while Abbe numbers were about a quarter too high, and absorption near the edge was often only half the measured."}, "notes": ["Local fields, which are strong in a molecule or a molecular ion, would lower the index most along its bonds, and can halve the birefringence. If p, d or f levels of Te form a band edge, spin–orbit coupling mixes them, which can brighten a weak or forbidden transition, though not one that parity forbids.", "The onsets share the error of HSE06's gap. In our tests on 80 compounds of Cu or Ag, HSE06 missed the measured gap by 0.35 eV on average, and was usually too narrow.", "Coordinates of k are in the reciprocal axes of the conventional cell.", "The remaining notes are on the crystal's structure and ground state.", "r²SCAN+rVV10 puts Cu's and Ag's filled d levels too high, so such a compound's gap is typically 0.6 to 1.1 eV too narrow, and can close."], "caution": "Some of these results are doubtful; see the notes after them.", "values": {"refractive_index_at_long_wavelengths": 2.62, "electronic_permittivity": 6.84, "refractive_index_at_589_nm": 3.15, "refractive_index_at_589_nm_by_polarisation": {"across c": 3.35, "along c": 2.7}, "birefringence_at_long_wavelengths": 0.271, "birefringence_at_589_nm": 0.646, "abbe_number": null, "onset_of_direct_absorption_at_1_per_μm_eV": 2.2, "onset_above_band_gap_eV": 0.35, "onset_of_direct_absorption_at_10_per_μm_eV": 2.33, "direct_absorption_at_589_nm_per_μm": 0.013, "efficiency_of_an_ideal_solar_cell_0.5_μm_thick_by_direct_absorption_percent": 15.2}, "structure": {"cell": {"a": 8.051, "c": 11.714}, "sites": [["Ag", "9b", 0.1419, 0.8581, 0], ["Te", "3a", 0, 0, 0.6672], ["Se", "9b", 0.1572, 0.8428, 0.7752], ["Cl", "3a", 0, 0, 0.3222]], "relaxed_in": "r²SCAN+rVV10", "starting_structure": "a calculated one, made by putting other elements into a structure from the Materials Project or the Crystallography Open Database and relaxing it with the learned potential PET-OMat"}, "ground_state": {"method": "r²SCAN+rVV10", "program": "dft", "energy_above_hull_meV_per_atom": 32, "magnetic_order": "none"}, "notes_on_the_results": {"notes": ["Every transition is moved up by 0.65 eV, which makes the least direct gap 2.04 eV, as in HSE06. The band gap in HSE06 is 1.85 eV, and without phonons nothing is absorbed between the two.", "The transition across r²SCAN+rVV10's least direct gap, at the zone-boundary point k = (0, 0, 1.5), is forbidden or nearly so: its Kane energy 2|p|²/m is under 0.01 eV. The first transition at that point whose mean Kane energy is 1 eV or more lies 0.53 eV higher.", "The polarisations' onsets lie close together: their spread, from where one reaches 1 per μm to where all do, is 0.03 eV.", "Up to 9 eV, the mean ε₂, smoothed by 0.1 eV, has 6 peaks, of which the lowest in energy and the most prominent are 6.2 at 2.7 eV, 7.6 at 3.4 eV, 6.6 at 5.0 eV and 7.0 at 8.1 eV.", "Light of 589 nm lies above the direct gap, so the index there is the real part of a complex one, which we haven't tested and which can change fast with the wavelength. The mean index rises by 0.4028 from 656 to 486 nm, for an Abbe number of 5.3, which doesn't count, since the crystal absorbs at or near those wavelengths.", "Sunlight (AM1.5G) offers 18.3 mA/cm² above the band gap of 1.85 eV, of which a film 500 nm thick on a mirror, with no reflection at its front, absorbs 10.8 by direct transitions. With only the radiative loss of a perfect absorber with that gap, a film's efficiency would be 15.2%.", "Spin–orbit coupling, which is left out, narrows the least direct gap by 0.05 eV, and may move the onsets by as much."]}, "run_times": {"this_property": ["HSE06 single point with band energies (8 atoms, 80 k-points, bands at 4 k-points): 28 s on 16 vCPUs (AMD EPYC).", "r²SCAN+rVV10 single point with independent-particle optics (8 atoms, 108 k-points, 104 bands, k·p interpolation between the k-points): 65 s on 4 vCPUs (Intel Xeon).", "r²SCAN+rVV10 single point with independent-particle optics (8 atoms, 108 k-points, 1 k-point for the optics, 13 empty bands): 34 s on 4 vCPUs (Intel Xeon).", "Together these used 14 vCPU-minutes."]}}